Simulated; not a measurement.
{"formula": "Zr3Rh2Au", "space_group": "P4/mmm", "property": "relaxed structure and formation energy", "method": {"name": "r²SCAN", "program": "our DFT code", "known_error": "On alloys and other crystals with few anions or none in our tests, it missed measured formation enthalpies by 0.05 eV per atom and volumes by 1.5% on average. Its competing phases and elements may have used any of our builds. Put on one zero, their energies agreed within 0.13 meV per atom in nine of ten, but about one magnetic run in fifty ended in another state."}, "notes": ["The values with spin–orbit coupling rest on a further run, with no atom moved. All the others leave it out. In our tests on six compounds, our DFT code and VASP differed by 0.01 eV per atom on average in the coupling's effect on the formation energy.", "The hull is built from a list of measured and predicted phases of these elements, in the same method. Most of those were relaxed by a learned potential and then loosely by DFT, which in a few left the potential's cell as it was.", "In our tests the cohesive energies of 22 transition metals missed by 0.4 eV per atom on average, and a compound carries its elements' errors in proportion.", "The states at the Fermi level are averaged over about 0.1 eV.", "A label such as Zr1 counts that element's sites, in the structure's order.", "The formation energy is relative to ω-Zr (lower in r²SCAN than its usual form), fcc Rh and fcc Au.", "Our list of phases has no other structure of this formula, so none was compared."], "values": {"formation_energy_eV_per_atom": -0.695, "energy_above_hull_meV_per_atom": 88, "cohesive_energy_eV_per_atom": 5.92, "band_gap_eV": 0.0, "states_at_fermi_level_per_eV_per_atom": 0.9, "unenhanced_sommerfeld_coefficient_mJ_per_K2_per_mol_of_atoms": 2.12, "density_g_per_cm3": 10.17, "volume_Å3_per_atom": 18.41, "magnetic_order": "none", "formation_energy_with_spin_orbit_eV_per_atom": -0.706, "band_gap_with_spin_orbit_eV": 0.0, "states_at_fermi_level_with_spin_orbit_per_eV_per_atom": 0.88, "dimensions_of_bonding": 3, "is_polar": false, "nearest_neighbours_Å": {"Zr–Rh": 2.82, "Zr–Au": 2.99}, "neighbours": {"Zr1": "8 Rh at 2.82 Å and 6 Zr (4 at 3.26 and 2 at 3.30 Å)", "Zr2": "4 Rh at 2.85 Å, 4 Au at 2.99 Å and 5 Zr (4 at 3.26 and 1 at 3.30 Å)", "Rh": "8 Zr (4 at 2.82 and 4 at 2.85 Å) and 5 Rh (1 at 3.25 and 4 at 3.26 Å)", "Au": "8 Zr at 2.99 Å and 4 Au at 3.26 Å"}, "shortest_distances_of_other_pairs_Å": {"Rh–Au": 3.58}, "lowest_mixture_of_other_formulas": [{"formula": "Zr4Rh3Au", "space_group": "Imm2", "share_of_atoms": 0.889, "formation_energy_eV_per_atom": -0.806, "structure_is_by_analogy": true}, {"formula": "ZrAu", "space_group": "P4/nmm", "share_of_atoms": 0.111, "formation_energy_eV_per_atom": -0.599, "structure_is_by_analogy": true}], "energy_above_that_mixture_meV_per_atom": 88}, "structure": {"cell": {"a": 3.258, "c": 10.408}, "sites": [["Zr", "1a", 0, 0, 0], ["Zr", "2g", 0, 0, 0.3171], ["Rh", "2h", 0.5, 0.5, 0.1559], ["Au", "1d", 0.5, 0.5, 0.5]], "relaxed_in": "r²SCAN", "before_relaxation": {"source": "a calculated one from the Alexandria database", "space_group": "P4/mmm", "cell": {"a": 3.299, "c": 10.337}, "sites": [["Zr", "1a", 0, 0, 0], ["Zr", "2g", 0, 0, 0.3184], ["Rh", "2h", 0.5, 0.5, 0.1579], ["Au", "1d", 0.5, 0.5, 0.5]]}}, "notes_on_the_results": {"notes": ["DFT reaches this structure both by itself and after a learned potential has taken the relaxation's first steps. No distortion of lower symmetry was looked for, except any that an order of spins or orbitals brings, so the crystal may be unstable against one.", "No lower state came from starting with parallel or opposed spins."]}, "run_times": {"relaxation_and_ground_state": ["The learned potential PET-MAD, first guess at the structure, which DFT may not use (6 atoms): 10 s on 4 vCPUs (AMD EPYC).", "Our DFT code, r²SCAN single point, 18 runs: from 7 s (6 atoms, 100 k-points, spin-polarised) to 26 s (12 atoms, 144 k-points, spin-polarised, light settings) on 4 vCPUs (AMD EPYC), summing to 4.5 min.", "Our DFT code, r²SCAN relaxation, 3 runs (6 atoms): from 10 s (768 k-points, 6 steps) to 23 s (324 k-points, spin-polarised, 12 steps) on 16 vCPUs (AMD EPYC), summing to 53 s.", "Our DFT code, r²SCAN relaxation, 3 runs (6 atoms): from 11 s to 17 s (both of those: 128 k-points, spin-polarised, 4 steps) on 4 vCPUs (AMD EPYC), summing to 43 s.", "Our DFT code, r²SCAN single point with band energies (6 atoms, 392 k-points, bands at 196 k-points): 16 s on 4 vCPUs (AMD EPYC).", "Our DFT code, r²SCAN single point with density of states (6 atoms, 243 k-points, 1,944-point k-mesh for the density of states): 10 s on 4 vCPUs (AMD EPYC).", "Our DFT code, r²SCAN+SOC single point with density of states (6 atoms, 243 k-points, 1,944-point k-mesh for the density of states): 21 s on 16 vCPUs (AMD EPYC).", "Together these used 43 vCPU-minutes."]}}